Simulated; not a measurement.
{"formula": "Rb3Na4Au4", "space_group": "Immm", "property": "optical response and colour of a metal", "method": {"name": "r²SCAN", "program": "dft", "known_error": "In our tests on 21 metals, its reflectance near 633 nm missed the measured one by 4 percentage points in the median, but by 19 to 28 in copper, TiN and AuAl₂, and in an earlier test by 38 in VN."}, "notes": ["The spectrum is that of independent particles, without local fields or spin–orbit coupling. The free electrons' damping isn't calculated, but taken as 0.1 eV. The transitions between bands are smeared by 0.1 eV, and their lifetimes, which would smooth peaks and dips, are left out.", "A reflectance is a flat surface's at normal incidence, and the colour is that of its mirror reflection in daylight. They and ε are means over polarisations. The film is free-standing and has that mean ε, and the sunlight is AM1.5G. The sphere is far smaller than the wavelength, and a value for a range is a mean over photon energy. The dip is the lowest clear local minimum from 390 to 750 nm, and its place is only rough.", "r²SCAN puts the filled d bands of Au too high, so any transitions from them begin too low, in a true metal by some tenths of an eV.", "The lowest plasmon is taken as the first energy at which ε₁ rises through zero with an ε₂ under 2, or under 5 if that zero is sharp. The strongest peak of energy loss can lie far higher."], "structure": {"cell": {"a": 4.976, "b": 8.398, "c": 16.522}, "sites": [["Rb", "2a", 0, 0, 0], ["Rb", "4j", 0.5, 0, 0.3813], ["Na", "8l", 0, 0.3007, 0.3254], ["Au", "4h", 0, 0.1732, 0.5], ["Au", "4i", 0, 0, 0.2169]], "relaxed_in": "r²SCAN", "starting_structure": "a calculated one from the Alexandria database"}, "values": {"unscreened_plasma_energy_of_free_electrons_eV": 2.38, "least_unscreened_plasma_energy_over_polarisations_eV": 1.82, "polarisation_of_plasmon_and_onset": "along a", "lowest_plasmon_eV": 2.49, "interband_onset_eV": null, "width_of_clear_window_above_plasmon_eV": 0.0, "reflectance_percent": {"450 nm": 24, "550 nm": 32, "633 nm": 34, "650 nm": 36}, "permittivity_at_633_nm": {"ε1": -0.52, "ε2": 4.1}, "dip_in_reflectance": {"wavelength_nm": 400, "reflectance_percent": 11}, "interband_ε2": {"0.5 eV": 32, "0.75 eV": 21, "1 eV": 14, "1.25 eV": 11, "1.5 eV": 7.2, "2 eV": 4.2, "3 eV": 1.6, "5 eV": 3.1}, "plasmonic_quality_−ε1/ε2_at_633_nm": 0.13, "colour_CIELAB": {"L*": 63, "a*": -2, "b*": 12, "C*": 12}, "sunlight_absorbed_by_an_opaque_piece_percent": 55, "daylight_through_a_10_nm_film_percent": 63, "width_of_hyperbolic_range_eV": 0.0, "absorption_of_a_small_sphere_in_water_um2_per_um3": {"400 to 700 nm": 36, "700 to 1350 nm": 17}, "mean_interband_ε2_from_800_to_2500_nm": 16}, "ground_state": {"method": "r²SCAN", "program": "dft", "energy_above_hull_meV_per_atom": 28, "magnetic_order": "none"}, "notes_on_the_results": {"notes": ["The free electrons' plasma energy is 2.38 eV (2.7 along a, 2.6 along b and 1.8 along c). The plasmon is given for light polarised along a, where the crystal conducts best. With the transitions between bands, the lowest plasmon lies at 2.49 eV, where that polarisation's ε₁ rises through zero and ε₂, with the free electrons' part, is 1.8. By axis, the lowest plasmons are: 2.49 eV along a, 3.07 eV (a zero at 1.91 eV is too damped) along b and 7.60 eV (a zero at 0.41 eV is too damped) along c.", "Up to 8 eV, the mean ε₂ of the transitions between bands has a local peak of 4.7 at 4.0 eV. For light polarised along a, the ε₂ of the transitions between bands is already over 1 at 0.3 eV, the lowest energy that is looked at, so no onset is given. It is over 1 at the plasmon, so no clear window, in which it would stay under 1, opens there.", "At 633 nm, by axis, ε is −2.0 + 2.9i along a, 0.94 + 4.6i along b and −0.48 + 4.7i along c. Depending on the polarisation, it reflects 44% along a, 26% along b and 32% along c, a contrast of 18 points.", "Between 0.5 and 5 eV, a small sphere of it in water absorbs with its most prominent peak at 1.82 eV, where its cross-section for each volume is 43 μm² per μm³ and ε is −3.1 + 3.4i for the polarisation that absorbs most. By 5 eV that cross-section has risen further, to 73. The sphere's plasmon needs ε₁ near −3.5 and a small ε₂.", "From 3.99 eV to 5.48 eV, ε₁ is negative for one polarisation and positive for another, and that is the widest of several such stretches. But to count as hyperbolic it has to be larger in size than ε₂ in both, and no such range is 0.05 eV wide. Within that stretch it comes nearest at 4.39 eV, where ε is 1.8 + 4.2i along a, −1.9 + 3.9i along b and 2.2 + 4.5i along c."]}, "run_times": {"this_property": ["r²SCAN single point with independent-particle optics (11 atoms, 192 k-points, 96-point k-mesh for the optics, 164 bands, k·p interpolation between the k-points): 2.4 min on 4 vCPUs (Intel Xeon)."]}}